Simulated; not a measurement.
{"formula": "Ce2SiCl2", "space_group": "R-3m", "property": "a calculation that gave no result", "of": {"calculation": "the peeling of one layer"}, "method": {"name": "the peeling of one layer, for the crystal as relaxed in r²SCAN+rVV10", "program": "The DFT code for the ground state"}, "notes": ["The remaining notes are on the crystal's structure and ground state.", "r²SCAN leaves the 4f electron of trivalent Ce at the Fermi level, which can make an insulator a metal. A partly filled 4f shell has several states in r²SCAN, and a calculation can end in one that is up to 0.1 eV per atom above the lowest.", "Beside the open 4f shell of trivalent Ce, Eu or Yb, the gap in r²SCAN+rVV10 usually opens at the 4f levels, and was 4 to 8 times too narrow in our tests on five oxides.", "r²SCAN+rVV10 can choose the wrong magnetic order, or give one to a crystal that really has none."], "structure": {"cell": {"a": 4.281, "c": 27.849}, "sites": [["Ce", "6c", 0, 0, 0.3946], ["Si", "3a", 0, 0, 0], ["Cl", "6c", 0, 0, 0.2164]], "relaxed_in": "r²SCAN+rVV10", "starting_structure": "a calculated one, made by putting other elements into a structure from the Materials Project or the Crystallography Open Database and relaxing it with the learned potential PET-OMat"}, "ground_state": {"method": "r²SCAN+rVV10", "program": "dft", "energy_above_hull_meV_per_atom": 19, "magnetic_order": "antiferromagnetic"}, "notes_on_the_results": {"notes": ["One of the crystal's layers was to be taken out into vacuum, but on the k-points that this needs, the crystal's electrons seem to have settled in another state than in its relaxation."]}, "run_times": {"this_calculation": ["r²SCAN+rVV10 single point, 2 runs (10 atoms, 160 k-points, spin-polarised): 2.6 to 3.1 min each on 16 vCPUs (Intel Xeon)."]}}